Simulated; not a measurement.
{"property": "core-level binding energies and their shifts (XPS)", "surface": "hydroxylated MgO(111), with 13.1 bridging OH per nm²", "species": "What this step leaves on the surface.", "step": "Surface group's replacement, on hydroxylated MgO(111), with 13.1 bridging OH per nm²: aniline replaces a surface OH with NHPh, releasing H₂O", "equation": "OH* + aniline → NHPh* + H₂O", "notation": "A star marks what is bound to the surface.", "molecules": ["aniline", "H₂O, water"], "structure_from": "r²SCAN+rVV10 in our DFT code relaxed it, after a search with a learned potential. In that functional the step's energy is +1.03 eV, where a negative one is downhill. That doesn't show that the step occurs, and the product may have lower forms.", "series": ["Core levels after a step on several surfaces: aniline replaces a surface OH with NHPh, releasing H₂O, changing the surface", "Core levels after a step on hydroxylated MgO(111), with 13.1 bridging OH per nm²: HY replaces a surface OH with Y, releasing H₂O, changing the molecule HY"], "slab": "The slab was cut from the bulk crystal, with 3 layers of Mg, of which the lowest is held. Both its outer planes are of OH. Here its cell has 47 O, 36 Mg, 29 H, N and 6 C in all, on 0.91 nm², which makes 1.09 of the added species per nm².", "definition": "A binding energy is the energy that takes one electron out of that atom's core shell, with the other electrons relaxed and the nuclei held, as in the main line of an X-ray photoelectron spectrum (XPS). It counts from the clean face's vacuum level, with the substrate's own lines held where they are on the clean face, as spectra are aligned in practice. A measured spectrum counts from the sample's Fermi level, and so lies several eV lower, so it's the distances between the lines here, the substrate's included, that compare with one. A shift is this line less the other, so that a positive one is a higher binding energy. Its initial-state part is the change in the depth of the shell's Kohn–Sham level without a hole, and its final-state part is the rest, which is negative where the hole is better screened. Satellites, multiplets and vibrations are left out.", "method": "Plane-wave PAW DFT in VASP 6.6.1, in r²SCAN, HSE06 and PBEsol, all on that one structure, with a cutoff of 450 eV, real-space projectors, Gaussian smearing of 0.05 eV, the Γ point, and the Coulomb kernel cut off across the vacuum. The PAW files are O, Mg_GW, H, N_GW and C. Each energy is the difference of two self-consistent total energies, with and without the hole (ΔSCF). The hole is spherical and has no spin, and the rest of the core is frozen. The runs have no spin. The electron leaves the slab. Our own classical correction turns the thin slab, with a hole in every cell, into a thick solid with one hole. It treats the hole as a charge in a layered dielectric (after Komsa and Pasquarello, Phys. Rev. Lett. 110, 095505, 2013), whose permittivity is the slab's own answer to a field in r²SCAN. With a hole the bands' fillings are held, with few or no empty bands, so VASP's warnings of too few bands and of their order are expected. The energy is minimised until a step gains under 3 meV, or for at most 16 steps (twice, if those still gain over 30), in PBEsol from the ground state's orbitals, and then in each other functional from the last one's. That aims at the state which grows out of the ground state, though where the hole pulls an empty level down, electrons can drift into it. Charges are Bader's, from critic2, and count the hole's own. They're only a rough guide to a shift, since a hole makes its atom's basin swell, and the border between two atoms of one element moves easily. So a species' gain of Bader electrons overstates what the hole draws from the slab, most of all where its atom is bonded to the surface. A bond here is a distance within about 0.4 Å of the sum of two covalent radii.", "scale": "The calculation gives only differences, so each functional is made to match one measured line of each element, which no shift depends on: N 1s at 405.52 eV in NH3 gas (as given by Jana and Herbert, 2023); C 1s at 290.84 eV in CH4 gas (as given by Wang and Chong, 2025); Mg 2p3/2 at 49.5 eV from the Fermi level in magnesium (as given by the X-Ray Data Booklet), with HSE06 made to match r²SCAN on MgCp2 gas instead; O 1s at 539.9 eV in H2O gas (as given by Ozaki et al., 2016). ", "known_errors": "Our lab check was on OH, water and small molecules on oxides, half of them on TiO₂. r²SCAN missed 14 measured shifts between two lines of one element in one sample by 0.30 eV on average, or 11% of their mean size (HSE06 by 0.31 eV and PBEsol by 0.29 eV), and by 1.1 at most, and had the right sign in 14 of the 14 of 0.2 eV or more. It missed 4 distances between lines of unlike elements by 0.34 eV on average, or 0.16% (HSE06 by 0.26 eV and PBEsol by 0.53 eV), and by 0.5 at most. That met our own marks. The scale of Mg is set in a metallic crystal, and carries over to other materials less well. On such scales r²SCAN's binding energies of gases were off from measurements by -0.1 to +0.1 eV for Sn, -1.2 to -0.3 eV for Ti, -1.1 to -0.3 eV for Cr, +0.3 to +0.4 eV for Fe and +0.2 to +0.9 eV for Co (at most 0.3%), and no other element was tested. A distance between such a line and another element's has that error too, and shifts between like compounds should be surer. On the molecules by which we chose the PAW files, r²SCAN's shifts differed on average from those of all-electron PySCF, whose whole core relaxes, by 0.04 eV for N (1%; 8 molecules; 0.02 eV in the final-state part alone), 0.05 eV for C (1%; 10 molecules; 0.03 eV in the final-state part alone), 0.29 eV for Mg (12%; 4 molecules; 0.07 eV in the final-state part alone) and 0.03 eV for O (2%; 8 molecules; 0.05 eV in the final-state part alone). In tests on a few insulators and semiconductors, a line moved by 0.03 eV on average and 0.16 at most with the holes twice as far apart, at the same coverage (21 holes, in PBEsol); by 0.03 eV on average and 0.10 at most with a thicker slab (9 holes, in PBEsol); by 0.01 eV on average and 0.08 at most with a finer k-mesh (15 holes, in PBEsol); by 0.03 eV on average and 0.13 at most with a cutoff of 600 eV and exact projectors (9 holes, in r²SCAN). Between our thin slabs of one compound, the distance of the substrate's own lines from each other varies by up to about 0.4 eV (0.7 in SrTiO₃). No shift of a surface species from a free molecule was checked against measurements, and such a one also has the error of the face's vacuum level. The lines are for this coverage, and include the field of the species in the other cells. In three PBEsol tests outside metals, a quarter of the coverage moved a line by 0.14 to 0.37 eV, or 14 to 27% of the species' change to the vacuum level. A line also depends on its structure: bonds 0.02 Å shorter moved one molecule's Hf 4f by 0.22 eV.", "substrate": {"about": "Its own lines are of a hole on one atom near the clean slab's middle, which is only 3 Å under its outermost atoms, moved by their initial-state shifts to the mean of that element's atoms there.", "binding_energy_eV": {"Mg 2p3/2": {"r²SCAN": 51.51, "HSE06": 51.55, "PBEsol": 51.35}, "O 1s": {"r²SCAN": 532.23, "HSE06": 532.09, "PBEsol": 532.36}}, "electronic_permittivity_in_the_slab's_middle_in_r²SCAN": 2.9, "change_of_the_vacuum_level_from_the_clean_face's_in_r²SCAN_eV": 1.39}, "lines": [{"line": "N 1s", "atom": "N1", "which_is": "N in C6H6N, bonded to H and C, and to 3 Mg of the surface", "atoms_like_it_with_itself": 1, "bond_lengths_ang": {"H": [1.02], "C": [1.38], "surface Mg": [2.25, 2.28, 2.28]}, "hydrogen_bonds": ["donated to O, 2.11 Å from the H", "donated to O, 2.11 Å from the H"], "height_over_the_clean_face's_outermost_heavy_atom_ang": 0.4, "binding_energy_eV": {"r²SCAN": 400.1, "HSE06": 400.06, "PBEsol": 400.18}, "shifts": [{"from": "free aniline's N bonded to 2 H and C", "eV": {"r²SCAN": -5.19, "HSE06": -5.21, "PBEsol": -5.13}, "initial-state_part_in_r²SCAN_eV": -3.33, "final-state_part_in_r²SCAN_eV": -1.86}], "in_r²SCAN": {"bader_charge_without_and_with_the_hole_e": [-1.51, -1.35], "species'_gain_of_bader_electrons_with_the_hole": 0.15, "correction_for_the_hole's_images_already_included_eV": 3.4}}, {"line": "C 1s", "atom": "C2", "which_is": "C in C6H6N, bonded to N and 2 C", "atoms_like_it_with_itself": 1, "bond_lengths_ang": {"N": [1.38], "C": [1.42, 1.42]}, "height_over_the_clean_face's_outermost_heavy_atom_ang": 1.8, "binding_energy_eV": {"r²SCAN": 288.41, "HSE06": 288.52, "PBEsol": 288.42}, "shifts": [{"from": "free aniline's C bonded to N and 2 C", "eV": {"r²SCAN": -2.92, "HSE06": -2.89, "PBEsol": -2.98}, "initial-state_part_in_r²SCAN_eV": -1.77, "final-state_part_in_r²SCAN_eV": -1.15}], "in_r²SCAN": {"bader_charge_without_and_with_the_hole_e": [0.54, -0.81], "species'_gain_of_bader_electrons_with_the_hole": 0.13, "correction_for_the_hole's_images_already_included_eV": 3.55}}, {"line": "C 1s", "atom": "C3", "which_is": "C in C6H6N, bonded to H and 2 C", "atoms_like_it_with_itself": 5, "bond_lengths_ang": {"H": [1.09], "C": [1.38, 1.42]}, "height_over_the_clean_face's_outermost_heavy_atom_ang": 2.6, "binding_energy_eV": {"r²SCAN": 287.05, "HSE06": 287.09, "PBEsol": 287.11}, "shifts": [{"from": "free aniline's C bonded to H and 2 C (the mean of 2 such atoms, at 289.86 eV in r²SCAN)", "eV": {"r²SCAN": -2.81, "HSE06": -2.82, "PBEsol": -2.84}, "initial-state_part_in_r²SCAN_eV": -1.67, "final-state_part_in_r²SCAN_eV": -1.14}], "in_r²SCAN": {"bader_charge_without_and_with_the_hole_e": [-0.13, -1.25], "species'_gain_of_bader_electrons_with_the_hole": 0.11, "range_of_the_like_atoms'_initial-state_shifts_from_this_one_eV": [-0.13, 0.24], "correction_for_the_hole's_images_already_included_eV": 3.58}}, {"line": "Mg 2p3/2", "atom": "Mg4", "which_is": "surface Mg bonded to 5 O, and to N of the species", "atoms_like_it_with_itself": 3, "bond_lengths_ang": {"O": [2.0, 2.02, 2.06, 2.06, 2.1], "species N": [2.28]}, "height_over_the_clean_face's_outermost_heavy_atom_ang": -1.1, "binding_energy_eV": {"r²SCAN": 51.64, "HSE06": 51.68, "PBEsol": 51.45}, "shifts": [{"from": "the substrate's own line", "eV": {"r²SCAN": 0.12, "HSE06": 0.12, "PBEsol": 0.1}, "initial-state_part_in_r²SCAN_eV": 0.16, "final-state_part_in_r²SCAN_eV": -0.04}], "in_r²SCAN": {"bader_charge_without_and_with_the_hole_e": [1.66, 2.29], "correction_for_the_hole's_images_already_included_eV": 3.21}}], "agreement_of_the_functionals": {"shifts_whose_sign_they_agree_on": 4, "shifts_whose_sign_they_disagree_on": 0, "their_mean_span": "0.06 eV, or 2% of the shifts' mean size"}, "clean_face's_top_atoms'_binding_energies_in_r²SCAN_eV": ["Mg bonded to 6 O, 1.1 Å deep: 51.65"], "structure": {"about": "In Å, with z along the outward normal. The atoms with lines are numbered, and the rest of the species and the slab's nearest atoms follow.", "cell_ang": [[10.276, 0.0, 0.0], [-5.138, 8.899, 0.0], [0.0, 0.0, 24.0]], "atoms": ["N1 0.00 0.00 0.00", "C2 0.10 -0.16 1.37", "C3 -0.45 0.82 2.25", "Mg4 0.96 1.44 -1.49", "C 0.74 -1.25 2.01", "C 0.81 -1.35 3.39", "C 0.27 -0.38 4.22", "C -0.36 0.71 3.63", "H -0.51 0.88 -0.05", "H 1.18 -2.04 1.41", "H 1.31 -2.21 3.83", "H 0.33 -0.46 5.30", "H -0.80 1.49 4.24", "H -0.95 1.68 1.82", "H -0.12 -3.02 0.52", "H 2.67 -1.41 0.52", "O 2.63 1.42 -0.41", "O 0.05 2.89 -0.41", "O 1.76 2.90 -2.69", "O 1.74 -0.06 -2.67", "O -0.81 1.39 -2.63", "O -2.52 1.40 -0.41", "Mg -1.72 -0.11 -1.49", "H 0.18 2.96 0.53", "H -2.65 1.33 0.53", "Mg 0.87 -1.52 -1.42", "O 0.01 -3.03 -0.42", "O 2.62 -1.53 -0.42", "H 2.50 1.35 0.54", "Mg -1.68 2.91 -1.44", "H -2.42 -1.49 0.54", "Mg 2.61 1.42 -3.90", "Mg 3.48 2.91 -1.45", "Mg 3.48 -0.06 -1.47", "Mg 0.89 4.39 -1.47", "Mg 0.04 2.90 -3.89", "H -2.54 4.40 0.56", "Mg 0.04 -0.07 -3.89"]}, "run_times": ["the ground state of a slab in VASP, in PBEsol and then r²SCAN and then HSE06, with its answer to a field (119 atoms): 619 s on 16 vCPUs (AMD EPYC).", "a core hole of a slab in VASP, in PBEsol and then r²SCAN and then HSE06, 4 runs (119 atoms): 315 to 360 s each on 16 vCPUs (AMD EPYC)."]}